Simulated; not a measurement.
{"formula": "Ca2CuScO3Se", "space_group": "P4/nmm", "property": "electronic permittivity and Born charges", "method": {"name": "HSE06 perturbation theory, with the ions held, on the structure from r²SCAN", "program": "dft", "known_error": "In our tests of HSE06 on 19 crystals without moments, the electronic permittivity was typically 2% from the measured one, and at worst 35% too low."}, "notes": ["The indices and the reflectance, at normal incidence, hold well below the gap and above the vibrations, and the polarisability is by Clausius and Mossotti's relation. A single permittivity is a mean over directions, and the single index and the reflectance follow from the mean electronic permittivity. The principal indices are listed lowest first, and the birefringence is their spread.", "Tensors have x along a and y in the plane of a and b, and a Born tensor is that of the atom at its site's listed position, with a row for each direction of the field. An element's sites are numbered in the structure's order.", "The remaining notes are on the crystal's structure and ground state.", "r²SCAN puts Cu's and Ag's filled d levels too high, so such a compound's gap is typically 0.8 to 1.5 eV too narrow, and can close."], "caution": "Some of these results are doubtful; see the notes after them.", "values": {"electronic_permittivity": 4.84, "refractive_index": 2.2, "principal_refractive_indices": [2.135, 2.231, 2.231], "birefringence": 0.096, "reflectance_below_the_gap": 0.141, "electronic_polarisability_Å3_per_formula_unit": 16.1, "electronic_permittivity_tensor": [[4.98, 0, 0], [0, 4.98, 0], [0, 0, 4.56]], "born_charges_e": [{"site": "Ca1", "mean": 2.59, "tensor": [[2.67, 0, 0], [0, 2.67, 0], [0, 0, 2.44]]}, {"site": "Ca2", "mean": 2.64, "tensor": [[2.25, 0, 0], [0, 2.25, 0], [0, 0, 3.42]]}, {"site": "Cu", "mean": 0.83, "tensor": [[1.01, 0, 0], [0, 1.01, 0], [0, 0, 0.48]]}, {"site": "Sc", "mean": 3.88, "tensor": [[3.82, 0, 0], [0, 3.82, 0], [0, 0, 3.99]]}, {"site": "O1", "mean": -2.59, "tensor": [[-1.8, 0, 0], [0, -1.8, 0], [0, 0, -4.16]]}, {"site": "O2", "mean": -2.69, "tensor": [[-2.07, 0, 0], [0, -3.7, 0], [0, 0, -2.29]]}, {"site": "Se", "mean": -1.99, "tensor": [[-2.19, 0, 0], [0, -2.19, 0], [0, 0, -1.59]]}]}, "structure": {"origin_choice": 2, "cell": {"a": 3.996, "c": 15.088}, "sites": [["Ca", "2c", 0.25, 0.25, 0.1944], ["Ca", "2c", 0.25, 0.25, 0.4166], ["Cu", "2a", 0.75, 0.25, 0], ["Sc", "2c", 0.25, 0.25, 0.6918], ["O", "2c", 0.25, 0.25, 0.5609], ["O", "4f", 0.75, 0.25, 0.2868], ["Se", "2c", 0.25, 0.25, 0.9002]], "relaxed_in": "r²SCAN", "starting_structure": "a calculated one from the Open Quantum Materials Database"}, "ground_state": {"method": "r²SCAN", "program": "dft", "energy_above_hull_meV_per_atom": 87, "magnetic_order": "none"}, "notes_on_the_results": {"notes": ["Those differ slightly, which adds to the error of any difference between the runs, and can by itself fail a check.", "The field's k-mesh was a little too coarse. So HSE06's response is corrected by two thirds of the change that r²SCAN shows from that mesh to a converged one, since HSE06's electronic permittivity changed by about that share in our tests. Uncorrected, the mean electronic permittivity is 4.80.", "The structure's stability wasn't tested in HSE06. In r²SCAN a vibration at Γ is imaginary, at 113i cm⁻¹."]}, "run_times": {"this_property": ["HSE06 single point (16 atoms, 32 k-points): 17 s on 16 vCPUs (Intel Xeon).", "HSE06 DFPT permittivity and Born charges with their ground state (16 atoms, 32 k-points): 9.1 min on 16 vCPUs (Intel Xeon).", "r²SCAN DFPT permittivity and Born charges with their ground state (16 atoms, 32 k-points): 1.7 min on 16 vCPUs (Intel Xeon).", "r²SCAN DFPT permittivity and Born charges with their ground state (16 atoms, 64 k-points, further k-points of its own for the field's response): 48 s on 16 vCPUs (Intel Xeon).", "Together these used 3.2 vCPU-hours."]}}